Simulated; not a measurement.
{"formula": "Cs2LiMnS4", "space_group": "Fddd", "property": "magnetic ground state among collinear orders", "method": {"name": "r²SCAN+rVV10", "program": "dft", "known_error": "On insulators without a U in our tests, it told rightly whether a magnet has a net moment or is an antiferromagnet in 124 of 135, missed measured ordered moments by 0.4 μB on average, and gave an order to 9 of 22 that really have none. Its competing phases and elements may have used any of our builds. Put on one zero, their energies agreed within 0.13 meV per atom in nine of ten, but about one magnetic run in fifty ended in another state."}, "notes": ["The moments are spins alone, and a site's is that within a sphere whose radius is about 0.4 of its atom's shortest bond.", "Without a U, the gap in r²SCAN+rVV10 of a compound with moments on an open d shell can be several times too narrow."], "caution": "Some of these results are doubtful; see the notes after them.", "values": {"magnetic_order": "antiferromagnetic", "kind_of_order_is_decided_in_this_method": true, "net_moment_μB_per_formula_unit": 0.0, "site_moments_μB": {"Mn": [1.83, -1.83]}, "list_of_orders": [{"order": "the ground state's order (spins opposed in all of the Mn–Mn pairs at 5.76 Å, 1/4 at 7.04 Å and half at 7.28 Å)", "energy_meV_per_magnetic_atom": -2.7}, {"order": "spins opposed in all of the Mn–Mn pairs at 5.76 Å, 3/4 at 7.04 Å and half at 7.28 Å", "energy_meV_per_magnetic_atom": -1.2}, {"order": "parallel spins", "energy_meV_per_magnetic_atom": 0}, {"order": "spins opposed in none of the Mn–Mn pairs at 5.76 Å, half at 7.04 Å and none at 7.28 Å", "energy_meV_per_magnetic_atom": 0.7}]}, "structure": {"origin_choice": 2, "cell": {"a": 5.759, "b": 13.373, "c": 24.083}, "sites": [["Cs", "16g", 0.125, 0.125, 0.3007], ["Li", "8a", 0.125, 0.125, 0.125], ["Mn", "8b", 0.125, 0.125, 0.625], ["S", "32h", 0.0895, 0.2846, 0.825]], "relaxed_in": "r²SCAN+rVV10", "starting_structure": "a calculated one from the Alexandria database"}, "ground_state": {"method": "r²SCAN+rVV10", "program": "dft", "energy_above_hull_meV_per_atom": 92}, "notes_on_the_results": {"notes": ["By their coarse meshes of k-points, the list's energies can be several meV off.", "Spins are opposed in all of the Mn–Mn pairs at 5.76 Å and in 1/4 at 7.04 Å. The spins form (111) layers 1.3 to 3.9 Å apart, two up and two down.", "This is the lowest state found from seven collinear starts. The list's distances and energies, per Mn, are from rougher runs with fewer k-points, on the structure relaxed from parallel spins. With the full k-points, and relaxed only where that promised a gain, this state lies 2.6 meV per Mn below parallel spins. Relaxing this order promised next to no gain, so its structure is the one to which the parallel start relaxed. The list leaves out further states, from +1.3 up."]}}